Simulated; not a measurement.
{"formula": "Ni3Zn2Ga", "space_group": "P-3m1", "property": "electric field gradients and quadrupole couplings", "method": {"name": "r²SCAN", "program": "our DFT code", "known_error": "In our tests on 74 crystals, 83 quadrupole couplings of various elements lay typically 10% from the measured ones, and within 25% four times in five, though small ones can be far off."}, "notes": ["The gradients are for atoms at rest. Vzz is the tensor's principal value of largest size. A coupling is the size of eQVzz/h, for the isotope's tabulated quadrupole moment Q (Stone, IAEA, INDC(NDS)-0833, 2021). A site's number counts its element's sites in the structure's order."], "caution": "Some of these results are doubtful; see the notes after them.", "structure": {"cell": {"a": 4.041, "c": 4.955}, "sites": [["Ni", "1a", 0, 0, 0], ["Ni", "2d", "1/3", "2/3", 0.3411], ["Zn", "2d", "1/3", "2/3", 0.842], ["Ga", "1b", 0, 0, 0.5]], "relaxed_in": "r²SCAN", "starting_structure": "a calculated one from the Alexandria database"}, "values": {"sites": {"Ni1": {"Vzz_1e21_V_per_m2": 1.36, "asymmetry": 0.0, "isotope": "61Ni", "quadrupole_coupling_size_MHz": 5.34, "highest_NQR_line_MHz": 2.67}, "Ni2": {"Vzz_1e21_V_per_m2": -0.73, "asymmetry": 0.0, "isotope": "61Ni", "quadrupole_coupling_size_MHz": 2.85, "highest_NQR_line_MHz": 1.42}, "Zn": {"Vzz_1e21_V_per_m2": -0.17, "asymmetry": 0.0, "isotope": "67Zn", "quadrupole_coupling_size_MHz": 0.516, "highest_NQR_line_MHz": 0.155}, "Ga": {"Vzz_1e21_V_per_m2": 0.75, "asymmetry": 0.0, "Vzz_axis": "along c (towards a neighbouring Ni)", "isotope": "69Ga", "quadrupole_coupling_size_MHz": 3.1, "highest_NQR_line_MHz": 1.55}}}, "ground_state": {"method": "r²SCAN", "program": "our DFT code", "energy_above_hull_meV_per_atom": 5, "magnetic_order": "none"}, "notes_on_the_results": {"notes": ["By Löwdin's projections, Ga's p orbital along the axis of Vzz holds 1.02 electrons, and the two across it 1.02 each on average. These counts move charge from anions to cations, so they compare only between sites with like neighbours, and to about 0.03 electron. In our tests an imbalance of under 0.2 electron followed the gradient poorly.", "The gradient at Ni1 and Ni2 is less sure than the known error says. In our repeats of gradients over 0.3 × 10²¹ V/m² that passed our other checks, our DFT code's and VASP's sizes differed by over a quarter at 17 of 48 sites of Ni and 12 of 44 of Ir, against 4% of all others.", "At Ni1, Ni2 and Zn, a coarser mesh of k-points may change the gradient by up to a quarter, or by 0.04 × 10²¹ V/m² where it is small."]}, "run_times": {"this_property": ["Our DFT code, r²SCAN single point with electric field gradients (6 atoms, 6,174 k-points): 11 s on 16 vCPUs (AMD EPYC).", "Our DFT code, r²SCAN single point with electric field gradients (6 atoms, 3,159 k-points): 19 s on 4 vCPUs (AMD EPYC).", "Our DFT code, r²SCAN single point (6 atoms, 1,152 k-points): 25 s on 4 vCPUs (Intel Xeon).", "Together these used 5.9 vCPU-minutes."]}}